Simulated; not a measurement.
{"formula": "Sr2In3Ge", "space_group": "Cm", "property": "plasma frequency and Fermi velocity", "method": {"name": "r²SCAN", "program": "The DFT code and BoltzTraP2 26.3.1", "known_error": "In our tests on 28 metals, its plasma frequencies missed the measured ones by 13% in the median and were mostly too high, most of all in the magnets Fe and FeSn, at 1.7 and 2.6 times the measured."}, "notes": ["BoltzTraP2 interpolated the bands from 852 irreducible k-points. The sums over the Fermi surface are at 300 K, without spin–orbit coupling. The plasma frequency is Drude's, unscreened. All electrons are taken to have one mean free path λ, which isn't calculated. Correlations that make electrons heavier are left out."], "values": {"plasma_frequency_eV": 3.03, "rms_fermi_velocity_1e5_m_per_s": 5.23, "resistivity_times_mean_free_path_1e-16_ohm_m2": 30.0, "lowest_plasma_frequency_eV": 2.29, "highest_plasma_frequency_eV": 3.63, "resistivity_times_mean_free_path_along_best_axis_1e-16_ohm_m2": 22.9, "resistivity_times_mean_free_path_along_worst_axis_1e-16_ohm_m2": 42.0}, "structure": {"cell": {"a": 11.82, "b": 4.748, "c": 7.8, "beta": 128.42}, "sites": [["Sr", "2a", 0, 0, 0], ["Sr", "2a", 0.1263, 0, 0.6335], ["In", "2a", 0.3965, 0, 0.2245], ["In", "2a", 0.4024, 0, 0.6123], ["In", "2a", 0.7255, 0, 0.3856], ["Ge", "2a", 0.7166, 0, 0.0067]], "relaxed_in": "r²SCAN", "starting_structure": "a calculated one from the Alexandria database"}, "ground_state": {"method": "r²SCAN", "program": "dft", "energy_above_hull_meV_per_atom": 76, "magnetic_order": "none"}, "notes_on_the_results": {"notes": ["The plasma frequency is 3.63 eV normal to the bc plane, 3.03 along b and 2.29 along c, with a root mean square of 3.03. On their own k-mesh, these sums have 0.37 states per eV and atom at the Fermi level.", "The resistivity times λ is 22.9 × 10⁻¹⁶ Ω m² at 2° from the normal to the bc plane, 30.9 along b and 42.0 at 2° from c, with a harmonic mean of 30.0."]}, "run_times": {"this_property": ["r²SCAN single point with band energies (6 atoms, 288 k-points, bands at 116 k-points): 42 s on 4 vCPUs (AMD EPYC).", "r²SCAN single point with band energies, 4 runs (6 atoms, 288 k-points): from 18 s (bands at 323 k-points) to 21 s (bands at 320 k-points) on 16 vCPUs (AMD EPYC), summing to 80 s.", "BoltzTraP2, band interpolation and Boltzmann transport, 3 runs (6 atoms, 4 bands): from 3 s (116 irreducible k-points) to 6 s (852 irreducible k-points) on 4 vCPUs (AMD EPYC), summing to 12 s.", "Together these used 25 vCPU-minutes."]}}